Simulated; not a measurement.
{"formula": "RbKCo2Br6", "space_group": "C2/c", "property": "orbital make-up of the electronic states", "method": {"name": "r²SCAN+U+rVV10 (U = 2.3 eV on Co), with Löwdin's projections of the states", "program": "our DFT code", "known_error": "In our tests on eleven compounds of Cr to Ni, VASP's U, which acts on other orbitals than our DFT code's, gave the d states 1 to 9 points more of the valence edge, in one made the lowest empty state another band's, and moved the d states' centre up by up to 0.4 eV and the anion's p down by up to 0.6 in the five where those were compared, while another choice of orbitals often changes a share by 10 to 60% of itself."}, "notes": ["Our DFT code projects the states on free atoms' orbitals, made orthogonal by Löwdin's method, and our own script averages over energy, so counts and shares are approximate.", "A shell's centre is the mean energy of the middle 80% of its filled states, over all its element's atoms, and its marks are the means around their 10% and 90% points. Its count includes its share of the bonds, so a formally empty shell has one too.", "Energies are from the valence-band top, and states are counted down to −12 eV, or −17 for Rb 4p, K 3p and Br 4p. A shell may have gaps between its marks, so its centre is a mean and needn't be a level. Weight in a distant band can pull a mark far out, and the centre too.", "The U lowers the filled states of the shell that it acts on and raises the empty ones, so these figures depend on its size.", "The shares of the highest filled and the lowest empty state are means over any states that are degenerate with them. Those within 0.3 eV can differ, since a flatter band nearby can outweigh that state.", "The rest of the states lies in shells that aren't named, such as most elements' outer s, or in no orbital, as between the atoms. Most metals' empty p shells aren't projected on, so their neighbours' counts and shares take in part of that weight.", "These states are calculated without spin–orbit coupling, which would split Br 4p and Rb 4p.", "The remaining notes are on the crystal's structure and ground state.", "In our tests on five chlorides and bromides, the gap in r²SCAN with a U was up to 1.5 eV too narrow.", "r²SCAN+U+rVV10 can choose the wrong magnetic order, or give one to a crystal that really has none."], "caution": "The crystal's structure or ground state is in some doubt; see the notes after the results.", "values": {"filled_shells": {"Rb 4p": {"electrons_per_atom": 6.0, "centre_eV": -9.27, "lower_mark_eV": -9.3, "upper_mark_eV": -9.2}, "K 3p": {"electrons_per_atom": 6.0, "centre_eV": -11.61, "lower_mark_eV": -11.7, "upper_mark_eV": -11.5}, "Co 3d": {"electrons_per_atom": 7.3, "centre_eV": -3.2, "lower_mark_eV": -4.7, "upper_mark_eV": -0.7}, "Br 4p": {"electrons_per_atom": 5.6, "centre_eV": -1.37, "lower_mark_eV": -3.2, "upper_mark_eV": -0.3}}, "shares_within_0.3_eV_of_the_valence_band_top_percent": {"Br 4p": 84, "Co 3d": 14, "the rest": 1}, "shares_within_0.3_eV_of_the_conduction_band_bottom_percent": {"Co 3d": 85, "Br 4p": 10, "the rest": 5}, "shares_of_the_highest_filled_state_percent": {"Br 4p": 83, "Co 3d": 16, "the rest": 1}, "shares_of_the_lowest_empty_state_percent": {"Co 3d": 82, "Br 4p": 10, "the rest": 8}}, "structure": {"cell": {"a": 14.519, "b": 12.748, "c": 7.571, "beta": 105.9}, "sites": [["Rb", "4e", 0, 0.1816, 0.25], ["K", "4e", 0, 0.6083, 0.25], ["Co", "8f", 0.2123, 0.0864, 0.7448], ["Br", "8f", 0.1176, 0.4118, 0.1687], ["Br", "8f", 0.1593, 0.2585, 0.6498], ["Br", "8f", 0.1378, 0.039, -0.0051]], "relaxed_in": "r²SCAN+U+rVV10 (U = 2.3 eV on Co)", "starting_structure": "a calculated one from the Alexandria database"}, "ground_state": {"method": "r²SCAN+U+rVV10", "program": "our DFT code", "energy_above_hull_meV_per_atom": 47, "magnetic_order": "antiferromagnetic"}, "notes_on_the_results": {"notes": ["The highest energy at which Rb 4p holds most of the states is −9.21 eV, and the next band begins 4.40 eV above that. The highest energy at which K 3p holds most of the states is −11.51 eV, and the next band begins 2.20 eV above that.", "The remaining notes are on the crystal's structure and ground state.", "The crystal's relaxation moved far from the starting structure.", "The electrons with a U may settle in several states, and this is the lowest that a search found in this cell."]}, "run_times": {"this_property": ["Our DFT code, r²SCAN+U+rVV10 single point with density of states (20 atoms, 36 k-points, 288-point k-mesh for the density of states, spin-polarised): 5.9 min on 16 vCPUs (Intel Xeon)."]}}